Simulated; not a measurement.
{"formula": "Sr3YPd8", "space_group": "R3m", "property": "optical response and colour of a metal", "method": {"name": "r²SCAN", "program": "dft", "known_error": "In our tests on 21 metals, its reflectance near 633 nm missed the measured one by 4 percentage points in the median, but by 19 to 28 in copper, TiN and AuAl₂, and in an earlier test by 38 in VN."}, "notes": ["The spectrum is that of independent particles, without local fields or spin–orbit coupling. The free electrons' damping isn't calculated, but taken as 0.1 eV. The transitions between bands are smeared by 0.1 eV, and their lifetimes, which would smooth peaks and dips, are left out.", "A reflectance is a flat surface's at normal incidence, and the colour is that of its mirror reflection in daylight. They and ε are means over polarisations. The film is free-standing and has that mean ε, and the sunlight is AM1.5G. The sphere is far smaller than the wavelength, and a value for a range is a mean over photon energy.", "The lowest plasmon is taken as the first energy at which ε₁ rises through zero with an ε₂ under 2, or under 5 if that zero is sharp. The strongest peak of energy loss can lie far higher. Over 8 eV ε₁ often grazes zero, so the plasmon can be many eV wide, and another zero could have counted. Its energy hasn't been tested against measurement."], "structure": {"cell": {"a": 5.519, "c": 27.065}, "sites": [["Sr", "3a", 0, 0, 0], ["Sr", "3a", 0, 0, 0.1243], ["Sr", "3a", 0, 0, 0.4977], ["Y", "3a", 0, 0, 0.6234], ["Pd", "3a", 0, 0, 0.3109], ["Pd", "3a", 0, 0, 0.8115], ["Pd", "9b", 0.1653, 0.8347, 0.897], ["Pd", "9b", 0.1686, 0.8314, 0.3922]], "relaxed_in": "r²SCAN", "starting_structure": "a calculated one from the Alexandria database"}, "values": {"unscreened_plasma_energy_of_free_electrons_eV": 3.11, "least_unscreened_plasma_energy_over_polarisations_eV": 2.97, "polarisation_of_plasmon_and_onset": "none, as they are those of the mean ε", "lowest_plasmon_eV": 8.16, "interband_onset_eV": null, "reflectance_percent": {"450 nm": 49, "550 nm": 55, "633 nm": 60, "650 nm": 60}, "permittivity_at_633_nm": {"ε1": -5.8, "ε2": 21}, "interband_ε2": {"0.5 eV": 27, "0.75 eV": 30, "1 eV": 31, "1.25 eV": 27, "1.5 eV": 25, "2 eV": 20, "3 eV": 11, "5 eV": 5.8}, "plasmonic_quality_−ε1/ε2_at_633_nm": 0.27, "colour_CIELAB": {"L*": 79, "a*": 2, "b*": 7, "C*": 7}, "sunlight_absorbed_by_an_opaque_piece_percent": 44, "daylight_through_a_10_nm_film_percent": 27, "width_of_hyperbolic_range_eV": 0.0, "absorption_of_a_small_sphere_in_water_um2_per_um3": {"400 to 700 nm": 19, "700 to 1350 nm": 5.0}, "mean_interband_ε2_from_800_to_2500_nm": 28}, "ground_state": {"method": "r²SCAN", "program": "dft", "energy_above_hull_meV_per_atom": 52, "magnetic_order": "none"}, "notes_on_the_results": {"notes": ["The free electrons' plasma energy is 3.11 eV (3.2 across c and 3.0 along c). The mean ε₁ first rises through zero at 0.65 eV, but with an ε₂ of 29 that is too damped to count as a plasmon. The lowest zero that is sharp, or has little loss, is the plasmon at 8.16 eV.", "The mean ε₂ of the transitions between bands is already over 1 at 0.3 eV, the lowest energy that is looked at, so no onset is given. A clear window, in which it stays under 1 just above the plasmon, is looked for only where the plasmon lies under 5 eV.", "The absorption of a small sphere of it in water has no strong, clear peak between 0.5 and 5 eV, but rises to 87 μm² per μm³ by 5 eV. The sphere's plasmon needs ε₁ near −3.5 and a small ε₂."]}, "run_times": {"this_property": ["r²SCAN single point with independent-particle optics (12 atoms, 256 k-points, 223 bands, k·p interpolation between the k-points): 2.8 min on 4 vCPUs (AMD EPYC)."]}}